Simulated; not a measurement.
{"formula": "Sm4GaSbS9", "space_group": "Aea2", "property": "the band gap in LAK, TASK, mTASK or HLE17, semilocal stand-ins for a hybrid", "method": {"name": "a meta-GGA made for gaps, starting from the crystal as relaxed in r²SCAN", "program": "VASP 6.6.1", "settings": {"functional": "LAK"}, "run_in": "LAK", "in_general": "Each meta-GGA is self-consistent on the ground state's structure and magnetic order, without spin–orbit coupling. Against measured gaps, our mean signed errors for s–p semiconductors and for insulators over 4.5 eV were: TASK +0.1 and −0.5 eV, mTASK +0.4 and +0.5, LAK −0.2 and −2.4, HLE17 −0.3 and −1.7, and r²SCAN −0.6 and −2.5. All were low for oxides with empty d shells, and TASK averaged −0.7 in oxides and fluorides. VASP gives the levels, and our own scripts find the band edges. Any check in GPAW calls Libxc through a wrapper of our own for LAK and HLE17, and makes some of its PAW files afresh.", "caveats": ["Our PAW files hold the 4f electrons of Sm in the core, as those of a trivalent ion, so its 4f moments and levels are left out unless a method treats that shell by name."]}, "structure": {"cell": {"a": 13.695, "b": 14.084, "c": 14.335}, "sites": [["Sm", "8b", 0.1, 0.1726, 0], ["Sm", "8b", 0.1042, 0.1105, 0.45], ["Sm", "8b", 0.1836, 0.1663, 0.7178], ["Sm", "8b", 0.1864, 0.391, 0.4904], ["Ga", "8b", 0.0917, 0.3956, 0.2271], ["Sb", "8b", 0.1137, 0.4218, 0.7636], ["S", "4a", 0, 0, 0.0067], ["S", "4a", 0, 0, 0.6375], ["S", "8b", 0.0081, 0.1922, 0.8203], ["S", "8b", 0.0692, 0.2533, 0.5752], ["S", "8b", 0.0806, 0.0927, 0.2533], ["S", "8b", 0.1001, 0.4094, 0.9342], ["S", "8b", 0.1883, 0.303, 0.1328], ["S", "8b", 0.1986, 0.4863, 0.3133], ["S", "8b", 0.2454, 0.2332, 0.3853], ["S", "8b", 0.2473, 0.0581, 0.0702]], "relaxed_in": "r²SCAN", "starting_structure": "a measured one from the Crystallography Open Database"}, "values": {"band_gap_in_LAK_in_eV": 2.81, "excess_of_the_least_direct_gap_over_the_band_gap_in_LAK_in_eV": 0.04}, "notes_on_the_results": {"notes": ["Band gap in LAK, by VASP, on the structure that r²SCAN gave: 2.81 eV, indirect, from a point near k = (0.33, 0, 0) to the zone-boundary point k = (0, 0, 1). The least direct gap is 2.85 eV, at the zone-boundary point k = (0, 0, 1). Here k is in the reciprocal axes of the conventional cell.", "Band gap in r²SCAN itself, by our DFT code in the ground state: 2.57 eV, indirect, from a point near k = (0.33, 0, 0) to the zone-boundary point k = (0, 0, 1)."]}, "run_times": {"this_calculation": ["VASP, LAK ground state and band-edge search (60 atoms, 8 k-points): 1.9 h on 16 vCPUs (AMD EPYC)."]}}